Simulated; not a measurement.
{"formula": "La5CoGa2", "space_group": "Pbam", "property": "magnetic ground state among collinear orders", "method": {"name": "r²SCAN", "program": "dft", "known_error": "On metals of V to Ni other than oxides and halides in our tests, it told rightly whether a magnet has a net moment or is an antiferromagnet in 82 of 96, made strong magnets' net moments 14% too large on average, and gave moments to 13 of 22 that have no magnetic order. Its competing phases and elements may have used any of our builds. Put on one zero, their energies agreed within 0.13 meV per atom in nine of ten, but about one magnetic run in fifty ended in another state."}, "notes": ["r²SCAN puts the magnetic metals Cr, Fe and Co too low in energy beside many of their compounds, so one that has been made can seem unstable, most of all where that element is among its competing phases."], "structure": {"cell": {"a": 8.171, "b": 11.788, "c": 4.807}, "sites": [["La", "2a", 0, 0, 0], ["La", "4g", 0.1322, 0.3055, 0], ["La", "4h", 0.1853, 0.5761, 0.5], ["Co", "2c", 0, 0.5, 0], ["Ga", "4h", 0.078, 0.8366, 0.5]], "relaxed_in": "r²SCAN", "starting_structure": "a calculated one from the Alexandria database"}, "values": {"magnetic_order": "none", "kind_of_order_is_decided_in_this_method": true, "net_moment_μB_per_formula_unit": 0.0}, "ground_state": {"method": "r²SCAN", "program": "dft", "energy_above_hull_meV_per_atom": 25}, "notes_on_the_results": {"notes": ["No lower state came from starting with parallel or opposed spins."]}}